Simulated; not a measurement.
{"formula": "Bi6TiO8(PO4)2", "space_group": "C2", "property": "relaxed structure and formation energy", "method": {"name": "r²SCAN", "program": "dft", "known_error": "On oxides and halides in our tests, it missed measured formation enthalpies by 0.07 eV per atom and volumes by 1% on average. Its competing phases and elements may have used any of our builds. Put on one zero, their energies agreed within 0.13 meV per atom in nine of ten, but about one magnetic run in fifty ended in another state."}, "notes": ["A learned potential took the relaxation's first steps, and DFT finished it. No distortion of lower symmetry was looked for, except any that an order of spins or orbitals brings, so the crystal may be unstable against one.", "The values with spin–orbit coupling rest on a further run, with no atom moved. All the others leave it out. In our tests on four compounds of Pb, formation energies lay 0.12 eV per atom below measured enthalpies on average without the coupling, and 0.03 below with it.", "The hull is built from a list of measured and predicted phases of these elements, in the same method. Most of those were relaxed by a learned potential and then loosely by DFT, which in a few left the potential's cell as it was.", "In our tests the cohesive energies of 22 transition metals missed by 0.4 eV per atom on average, and a compound carries its elements' errors in proportion.", "Without spin–orbit coupling, which lowers free atoms of Tl, Pb, Bi and Po, the cohesive energy is too high.", "A label such as Bi1 counts that element's sites, in the structure's order.", "Our list of phases has no other structure of this formula, so none was compared.", "The relaxed crystal is itself among the listed phases, one from the Materials Project."], "values": {"formation_energy_eV_per_atom": -1.95, "energy_above_hull_meV_per_atom": 0, "cohesive_energy_eV_per_atom": 4.77, "band_gap_eV": 2.99, "gap_is_direct": false, "least_direct_gap_eV": 3.03, "density_g_per_cm3": 7.79, "volume_Å3_per_atom": 13.81, "magnetic_order": "none", "formation_energy_with_spin_orbit_eV_per_atom": -1.835, "band_gap_with_spin_orbit_eV": 2.99, "least_direct_gap_with_spin_orbit_eV": 3.06, "dimensions_of_bonding": 3, "is_polar": true, "nearest_neighbours_Å": {"P–O": 1.51, "Ti–O": 1.86, "Bi–O": 2.19}, "neighbours": {"Bi1": "7 O (5 at 2.24 to 2.41 and 2 at 2.75 to 2.88 Å) [1 more O at 3.07 Å]", "Bi2": "7 O (3 at 2.19 to 2.23 and 4 at 2.58 to 2.81 Å) [1 more O at 3.21 Å]", "Bi3": "8 O (4 at 2.20 to 2.30 and 4 at 2.83 to 3.05 Å) [2 more O at 3.38 to 3.47 Å]", "Ti": "6 O (2 at 1.86, 2 at 1.93 and 2 at 2.14 Å) [TiO₆ octahedron, uneven bonds, angles 80 to 97°]", "P": "4 O at 1.51 to 1.58 Å", "O1 and O2": "4 Bi at 2.25 to 2.36 Å", "O3": "1 P at 1.54 Å and 4 Bi at 2.81 to 3.07 Å", "O4": "1 Ti at 1.86 Å and 2 Bi at 2.23 and 2.41 Å", "O5 and O6": "1 P at 1.56 to 1.58 Å, 1 Ti at 1.93 to 2.14 Å (P–O–Ti 152 to 160°) and 1 Bi at 2.67 to 2.96 Å", "O7 and O8": "4 Bi (3 at 2.19 to 2.30 and 1 at 2.58 to 2.61 Å)", "O9": "1 P at 1.51 Å and 2 Bi at 2.75 and 2.83 Å"}, "shortest_distances_of_other_pairs_Å": {"Bi–Ti": 3.48, "Bi–Bi": 3.54}, "lowest_mixture_of_other_formulas": [{"formula": "Bi3O3(PO4)", "space_group": "C2/m", "share_of_atoms": 0.587, "formation_energy_eV_per_atom": -1.736, "structure_is_by_analogy": true}, {"formula": "Bi4Ti3O12", "space_group": "Aea2", "share_of_atoms": 0.253, "formation_energy_eV_per_atom": -2.29, "structure_is_from": "the Materials Project"}, {"formula": "BiPO4", "space_group": "P2_1/c", "share_of_atoms": 0.16, "formation_energy_eV_per_atom": -2.089, "structure_is_from": "the Materials Project"}], "energy_above_that_mixture_meV_per_atom": -17}, "structure": {"cell": {"a": 15.32, "b": 5.401, "c": 11.311, "beta": 132.47}, "sites": [["Bi", "4c", 0.0108, 0, 0.6779], ["Bi", "4c", 0.161, 0.4523, 0.9857], ["Bi", "4c", 0.1615, 0.4982, 0.6524], ["Ti", "2a", 0, 0.0185, 0], ["P", "4c", 0.1421, 0.5344, 0.2712], ["O", "2b", 0, 0.254, 0.5], ["O", "2b", 0, 0.7428, 0.5], ["O", "4c", 0.0671, 0.5187, 0.3156], ["O", "4c", 0.0878, 0.0715, 0.9439], ["O", "4c", 0.1017, 0.7726, 0.1633], ["O", "4c", 0.1143, 0.3101, 0.1638], ["O", "4c", 0.1681, 0.2652, 0.8178], ["O", "4c", 0.1725, 0.7612, 0.8224], ["O", "4c", 0.2253, 0.0567, 0.5912]], "relaxed_in": "r²SCAN", "before_relaxation": {"source": "a calculated one from the Materials Project", "space_group": "C2", "cell": {"a": 15.48, "b": 5.438, "c": 11.359, "beta": 132.56}, "sites": [["Bi", "4c", 0.01, 0, 0.6783], ["Bi", "4c", 0.1617, 0.4541, 0.9868], ["Bi", "4c", 0.1619, 0.4984, 0.6519], ["Ti", "2a", 0, 0.0081, 0], ["P", "4c", 0.1431, 0.5254, 0.2758], ["O", "2b", 0, 0.2538, 0.5], ["O", "2b", 0, 0.7439, 0.5], ["O", "4c", 0.07, 0.5181, 0.324], ["O", "4c", 0.0895, 0.0641, 0.9472], ["O", "4c", 0.102, 0.762, 0.1656], ["O", "4c", 0.1128, 0.2986, 0.1685], ["O", "4c", 0.1711, 0.2595, 0.8213], ["O", "4c", 0.1717, 0.7559, 0.8234], ["O", "4c", 0.2241, 0.0441, 0.5878]]}}, "notes_on_the_results": {"notes": ["Through its 7 O, Bi1 shares edges with 8 Bi, and corners with 1 Ti and 2 P. Through its 7 O, Bi2 shares edges with 7 Bi and 1 Ti, and corners with 2 Bi and 2 P. Through its 8 O, Bi3 shares edges with 7 Bi, 1 Ti and 1 P, and corners with 2 Bi and 2 P. Through its 6 O, Ti shares edges with 4 Bi, and corners with 2 Bi and 4 P. Through its 4 O, P shares an edge with 1 Bi, and corners with 6 Bi and 2 Ti.", "The formation energy is relative to rhombohedral Bi, ω-Ti (lower in r²SCAN than its usual form), black P (measured enthalpies usually start from red P or else from white P, which lies higher) and O₂ molecules.", "No moments survive from a start with parallel spins.", "The band gap is indirect, from a point near k = (0, 0.2, 0) to the zone-boundary point k = (1, 0, 0). The least direct gap lies at Γ. Here k is in the reciprocal axes of the conventional cell.", "Without spin–orbit coupling, a wide gap in r²SCAN of an oxide of Bi is typically within about 10% of the measured edge of absorption."]}, "run_times": {"relaxation_and_ground_state": ["The learned potential PET-MAD, first guess at the structure, which DFT may not use (25 atoms): 11 s on 4 vCPUs (Intel Xeon).", "r²SCAN single point, 3 runs (25 atoms): from 15 s (24 k-points) to 3.6 min (144 k-points) on 4 vCPUs, summing to 4.3 min.", "r²SCAN relaxation (25 atoms, 24 k-points, 8 steps): 30 s on 4 vCPUs (AMD EPYC 9R45).", "r²SCAN single point with band energies, 2 runs (25 atoms, 24 k-points): 16 s (bands at 28 k-points) and 25 s (bands at 65 k-points) on 16 vCPUs (AMD EPYC).", "r²SCAN+SOC single point with band energies (25 atoms, 24 k-points, bands at 11 k-points): 30 s on 16 vCPUs (AMD EPYC).", "Together these used 39 vCPU-minutes."]}}